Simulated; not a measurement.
{"formula": "K2TiSb2Se6", "space_group": "C2/m", "property": "electric field gradients and quadrupole couplings", "method": {"name": "r²SCAN+rVV10", "program": "dft", "known_error": "In our tests on 74 crystals, 83 quadrupole couplings of various elements lay typically 10% from the measured ones, and within 25% four times in five, though small ones can be far off."}, "notes": ["The gradients are for atoms at rest. Vzz is the tensor's principal value of largest size. A coupling is the size of eQVzz/h, for the isotope's tabulated quadrupole moment Q (Stone, IAEA, INDC(NDS)-0833, 2021). A site's number counts its element's sites in the structure's order.", "Spin–orbit coupling is left out, which can move the gradients at and beside Sb. In our tests it moved some heavy elements' by next to nothing, and Bi's in Bi₂Se₃ by over half.", "The remaining notes are on the crystal's structure and ground state.", "Without spin–orbit coupling, a narrow gap in r²SCAN+rVV10 of a compound of Sb, Te, Hg or Tl can be too wide as well as too narrow."], "values": {"sites": {"K": {"Vzz_1e21_V_per_m2": -1.53, "asymmetry": 0.51, "isotope": "39K", "quadrupole_coupling_size_MHz": 2.23, "highest_NQR_line_MHz": 1.16}, "Ti": {"Vzz_1e21_V_per_m2": -1.07, "asymmetry": 0.29, "isotope": "49Ti", "quadrupole_coupling_size_MHz": 6.38, "highest_NQR_line_MHz": 1.36}, "Sb": {"Vzz_1e21_V_per_m2": 1.92, "asymmetry": 0.16, "Vzz_axis": "towards a neighbouring Se", "isotope": "121Sb", "quadrupole_coupling_size_MHz": 25.3, "highest_NQR_line_MHz": 7.54}, "Se1": {"Vzz_1e21_V_per_m2": -11.9, "asymmetry": 0.12}, "Se2": {"Vzz_1e21_V_per_m2": -12.8, "asymmetry": 0.25}}}, "structure": {"cell": {"a": 6.958, "b": 11.932, "c": 8.023, "beta": 108.03}, "sites": [["K", "4g", 0, 0.1742, 0], ["Ti", "2c", 0, 0, 0.5], ["Sb", "4h", 0, 0.3311, 0.5], ["Se", "4i", 0.2349, 0, 0.3053], ["Se", "8j", 0.2256, 0.1526, 0.6979]], "relaxed_in": "r²SCAN+rVV10", "starting_structure": "a calculated one from the Alexandria database"}, "ground_state": {"method": "r²SCAN+rVV10", "program": "dft", "energy_above_hull_meV_per_atom": 15, "magnetic_order": "none"}, "notes_on_the_results": {"notes": ["By Löwdin's projections, Sb's p orbital along the axis of Vzz holds 0.79 electrons, and the two across it 0.81 each on average. These counts move charge from anions to cations, so they compare only between sites with like neighbours, and to about 0.03 electron. In our tests an imbalance of under 0.2 electron followed the gradient poorly."]}, "run_times": {"this_property": ["r²SCAN+rVV10 single point with electric field gradients (11 atoms, 135 k-points): 14 s on 16 vCPUs (Intel Xeon).", "r²SCAN+rVV10 single point (11 atoms, 135 k-points): 10 s on 16 vCPUs (AMD EPYC).", "Together these used 6.4 vCPU-minutes."]}}